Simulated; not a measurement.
{"formula": "Cr2Ni9Pd", "space_group": "P4/mmm", "property": "plasma frequency and Fermi velocity", "method": {"name": "r²SCAN", "program": "The DFT code and BoltzTraP2 26.3.1", "known_error": "In our tests on 28 metals, its plasma frequencies missed the measured ones by 13% in the median and were mostly too high, most of all in the magnets Fe and FeSn, at 1.7 and 2.6 times the measured."}, "notes": ["BoltzTraP2 interpolated the bands from 1240 irreducible k-points. The sums over the Fermi surface are at 300 K, without spin–orbit coupling. The plasma frequency is Drude's, unscreened. All electrons are taken to have one mean free path λ, which isn't calculated. Correlations that make electrons heavier are left out.", "These are the figures of the magnetic order that is given, and can change much with that order.", "The remaining notes are on the crystal's structure and ground state.", "r²SCAN puts the magnetic metals Cr, Fe and Co too low in energy beside many of their compounds, so one that has been made can seem unstable, most of all where that element is among its competing phases.", "r²SCAN can give a metal moments that are too large, or that the real one lacks, and can choose the wrong order."], "caution": "The crystal's structure or ground state is in some doubt; see the notes after the results.", "structure": {"cell": {"a": 3.562, "c": 10.704}, "sites": [["Cr", "2g", 0, 0, 0.3352], ["Ni", "1c", 0.5, 0.5, 0], ["Ni", "2e", 0, 0.5, 0.5], ["Ni", "2h", 0.5, 0.5, 0.3362], ["Ni", "4i", 0, 0.5, 0.172], ["Pd", "1a", 0, 0, 0]], "relaxed_in": "r²SCAN", "starting_structure": "a calculated one from the Alexandria database"}, "values": {"plasma_frequency_eV": 3.1, "rms_fermi_velocity_1e5_m_per_s": 2.01, "resistivity_times_mean_free_path_1e-16_ohm_m2": 12.1, "lowest_plasma_frequency_eV": 2.15, "highest_plasma_frequency_eV": 3.48, "resistivity_times_mean_free_path_along_best_axis_1e-16_ohm_m2": 10.1, "resistivity_times_mean_free_path_along_worst_axis_1e-16_ohm_m2": 20.8, "spin_polarisation_of_current_percent": 2}, "ground_state": {"method": "r²SCAN", "program": "dft", "energy_above_hull_meV_per_atom": 65, "magnetic_order": "ferrimagnetic", "kind_of_order_is_decided_in_this_method": false}, "notes_on_the_results": {"notes": ["The plasma frequency is 3.48 eV in the ab plane and 2.15 along c, with a root mean square of 3.10.", "The resistivity times λ is 10.1 × 10⁻¹⁶ Ω m² in the ab plane and 20.8 along c, with a harmonic mean of 12.1.", "The mean plasma frequency is 2.21 eV for the majority spin and 2.17 eV for the minority spin, which add in squares. In these sums the two spins have 0.29 and 0.74 states per eV and atom, with root-mean-square velocities of 2.69 and 1.66 × 10⁵ m/s. With one relaxation time, the current's spin polarisation is 2%, in favour of the majority spin.", "The remaining notes are on the crystal's structure and ground state.", "The magnetic order is undecided, since the lowest states are too close to rank with confidence.", "In its magnetic order, a distortion shifts atoms by up to 0.04 Å, which is averaged out in the structure that is given."]}, "run_times": {"this_property": ["r²SCAN single point with band energies, 22 runs (24 atoms, 384 k-points, spin-polarised): from 52 s (bands at 160 k-points) to 3.9 min (bands at 177 k-points) on 16 vCPUs, summing to 56 min.", "BoltzTraP2, band interpolation and Boltzmann transport, 5 runs (24 atoms): from 7 s (43 bands, 40 irreducible k-points) to 38 s (48 bands, 1,240 irreducible k-points) on 4 vCPUs (AMD EPYC), summing to 80 s.", "Together these used 15 vCPU-hours."]}}